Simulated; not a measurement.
{"formula": "Cs2TiI6", "space_group": "Fm-3m", "property": "effective masses", "method": {"name": "r²SCAN+rVV10 without spin–orbit coupling or phonons, as the bare bands' conductivity masses, averaged over each edge's carriers at 300 K", "program": "The DFT code and BoltzTraP2 26.3.1", "known_error": "In our tests against HSE06 with spin–orbit coupling, r²SCAN's mean masses were 8% off for the electrons of 12 semiconductors and 13% off for the holes of nine, which were mostly too light."}, "notes": ["The distance to the next band is the least at one k-point, among the states within 0.1 eV of the edge.", "Spin–orbit coupling on its heavy atoms can change the masses markedly.", "Spin–orbit coupling splits a degenerate valence top, and in our tests on nine cubic crystals made the holes' density-of-states mass 1.8 times lighter.", "The remaining notes are on the crystal's structure and ground state.", "With spin–orbit coupling a gap in r²SCAN+rVV10 is usually too narrow, so it needn't be nearer the real one than the gap without."], "caution": "The crystal's structure or ground state is in some doubt; see the notes after the results.", "values": {"electron_mass_mₑ": 2.0, "electron_density_of_states_mass_mₑ": 5.5, "effective_density_of_conduction_states_at_300_K_per_cm3": 3.3e+20, "conduction_bottom_at": "X", "distance_to_the_next_conduction_band_eV": 0.0, "hole_mass_mₑ": 1.1, "hole_density_of_states_mass_mₑ": 4.2, "effective_density_of_valence_states_at_300_K_per_cm3": 2.1e+20, "valence_top_at": "Γ", "distance_to_the_next_valence_band_eV": 0.0}, "structure": {"cell": {"a": 11.42}, "sites": [["Cs", "8c", 0.25, 0.25, 0.25], ["Ti", "4a", 0, 0, 0], ["I", "24e", 0.2416, 0, 0]], "relaxed_in": "r²SCAN+rVV10", "starting_structure": "a calculated one from the Materials Project"}, "ground_state": {"method": "r²SCAN+rVV10", "program": "dft", "energy_above_hull_meV_per_atom": 0, "magnetic_order": "none"}, "notes_on_the_results": {"notes": ["Three bands meet at the valence top, to within 5 meV.", "The remaining notes are on the crystal's structure and ground state.", "At its size, the gap in r²SCAN+rVV10 is typically 20 to 40% too narrow, by our tests, and can be under half the real one."]}, "run_times": {"this_property": ["r²SCAN+rVV10 single point with band energies, 3 runs (9 atoms, 3×3×3 k-mesh): from 9 s (bands at 1 k-point) to 17 s (bands at 31 k-points) on 4 vCPUs (Intel Xeon), summing to 36 s.", "r²SCAN+rVV10 single point with band energies, 4 runs (9 atoms, 3×3×3 k-mesh): from 6 s (bands at 61 k-points) to 32 s (bands at 320 k-points) on 16 vCPUs, summing to 59 s.", "BoltzTraP2, band interpolation and Boltzmann transport (9 atoms, 9 bands, 229 irreducible k-points): 7 s on 4 vCPUs (AMD EPYC).", "Together these used 19 vCPU-minutes."]}}